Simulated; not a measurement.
{"formula": "Cs4NpO5", "space_group": "I4", "property": "effective masses", "method": {"name": "r²SCAN+rVV10 without spin–orbit coupling or phonons, as the bare bands' conductivity masses, averaged over each edge's carriers at 300 K", "program": "The DFT code and BoltzTraP2 26.3.1"}, "notes": ["A carrier's mass is the harmonic mean over directions.", "The distance to the next band is the least at one k-point, among the states within 0.1 eV of the edge.", "The masses are averaged over magnetic domains.", "The moments are held in their order, which a real crystal may have lost at 300 K. Another order, even of nearly the same energy, can halve or double a heavy mass.", "Values are capped at 50 mₑ. A heavier mass is only rough, and the interpolation's noise can make it far too light.", "In reality an actinide's 5f bands are much changed by spin–orbit coupling and by correlation, which are left out, so the figures for any edge that is made of them are only a rough guide.", "The remaining notes are on the crystal's structure and ground state.", "A partly filled 5f shell has several states in r²SCAN, and a calculation can end in one that is up to 0.1 eV per atom above the lowest, with another gap and another ranking of the magnetic orders.", "The ground state's moments on neptunium are the spins alone, without the orbital moments that spin–orbit coupling brings. The real moments on neptunium, and their order, may be quite different, or they may vanish.", "r²SCAN puts the filled 5f levels of neptunium too high and the empty ones too low, so the real gap may be much wider than r²SCAN's, as it was by 1.5 to 2 eV in our tests of three dioxides.", "With spin–orbit coupling a gap in r²SCAN+rVV10 is usually too narrow, so it needn't be nearer the real one than the gap without.", "r²SCAN+rVV10 can choose the wrong magnetic order, or give one to a crystal that really has none."], "caution": "Some of these results are doubtful; see the notes after them.", "structure": {"cell": {"a": 8.978, "c": 5.744}, "sites": [["Cs", "8c", 0.0927, 0.3025, 0], ["Np", "2a", 0, 0, 0.481], ["O", "2a", 0, 0, 0.1172], ["O", "8c", 0.0764, 0.2084, 0.4977]], "relaxed_in": "r²SCAN+rVV10", "starting_structure": "a calculated one from the Alexandria database"}, "values": {"electron_mass_mₑ": "over 50", "electron_masses_by_direction_mₑ": {"in the ab plane": "over 50", "along c": "over 50"}, "electron_density_of_states_mass_mₑ": 24, "effective_density_of_conduction_states_at_300_K_per_cm3": 2.9e+21, "distance_to_the_next_conduction_band_of_its_spin_eV": 0.42, "hole_mass_mₑ": "over 50", "hole_masses_by_direction_mₑ": {"in the ab plane": "over 50", "along c": "over 50"}, "hole_density_of_states_mass_mₑ": 27, "effective_density_of_valence_states_at_300_K_per_cm3": 3.5e+21, "distance_to_the_next_valence_band_of_its_spin_eV": 0.58}, "ground_state": {"method": "r²SCAN+rVV10", "program": "dft", "energy_above_hull_meV_per_atom": 49, "magnetic_order": "antiferromagnetic", "kind_of_order_is_decided_in_this_method": false}, "notes_on_the_results": {"notes": ["Electrons: 670 mₑ in the ab plane and 560 along c, with a harmonic mean of 620. Their density-of-states mass, with all bands and valleys, is 23.6 mₑ. At the edge's own wavevector, the next band of its spin lies 0.47 eV higher. Among the states within 0.1 eV of the edge, that vertical distance falls to about 0.42 eV.", "Holes: 1400 mₑ in the ab plane and 3300 along c, with a harmonic mean of 1700. Their density-of-states mass, with all bands and valleys, is 27.0 mₑ. At the edge's own wavevector, the next band of its spin lies 0.71 eV lower. Among the states within 0.1 eV of the edge, that vertical distance falls to about 0.58 eV.", "The gap of these bands, 1.68 eV, is well under HSE06's, 3.65, so their edges may be other states than the real ones, or have other shapes.", "The magnetic cell is twice as large as the crystal's primitive cell. That folds the bands, so the next band can be the same one, brought from another wavevector.", "The remaining notes are on the crystal's structure and ground state.", "The crystal lies 49 meV per atom above another structure of this formula, one built by analogy with a form of Tl₄NpO₅, in space group I4/m.", "The magnetic order is undecided, since the lowest states are too close to rank with confidence.", "The gap depends on the order: in r²SCAN+rVV10 and on the same k-points, another state, with a net moment of 1.0 μB per formula unit, has a gap that is 0.16 eV narrower."], "on_the_method": {"known_error": "We have no test on magnets or on bands as narrow as its electrons' and holes', whose masses depend strongly on the functional, and whose real carriers often hop as small polarons."}}, "run_times": {"this_property": ["r²SCAN+rVV10 single point with band energies, 4 runs (20 atoms, 128 k-points, spin-polarised): from 3.0 min (bands at 28 k-points) to 5.6 min (bands at 71 k-points) on 16 vCPUs, summing to 17 min.", "BoltzTraP2, band interpolation and Boltzmann transport (20 atoms, 8 bands, 71 irreducible k-points): 3 s on 4 vCPUs (AMD EPYC).", "Together these used 4.5 vCPU-hours."]}}